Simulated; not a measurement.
{"fragment": "IrCl(CO)3", "formula": "IrC3O3Cl", "covered_by": "N(CH3)2*, 6 in the cell, or 3.8 a nm²", "face": "IrSi(011)", "about": "Part of a network of reactions for the thermal atomic layer deposition of IrSi on itself. The slab was cut from the crystal at rev-vdW-DF2's lattice (a = 5.556, b = 3.295, c = 6.265 Å), and is 7.4 Å thick, with its lowest 50% of atoms held and Si outermost. In rev-vdW-DF2 it had the lowest surface energy, by only 1 to 3%, of 38 endings of 9 low-index faces that aren't polar, each in its smallest cell, at chemical potentials midway between those of the film's equilibria with its two neighbouring solids. In rev-vdW-DF2's tests of this slab with Cl, CO and an adatom, a finer k-mesh than the energies' moved an energy of adsorption by up to 0.03 eV (1.6%), and more held layers by 0.07 eV (4.1%), where the percentages are of those energies' mean size.", "method": "Plane-wave PAW DFT in our DFT code. rev-vdW-DF2 made the structures and vibrations, from starts that learned potentials proposed, and r²SCAN+rVV10, optB88-vdW and RPBE are single points on those structures. optB88-vdW is close kin to rev-vdW-DF2, so their agreement shows little. RPBE has no dispersion, so it binds large fragments too weakly, to the slab and to each other. A star marks what is adsorbed. Energies are electronic, with no zero-point energy unless they say so. PET-MAD ran with D3 dispersion. The slab is Ir48Si48, with its lowest 48 atoms held, in a cell of 1.57 nm² by 27.5 Å, with a dipole correction. Its k-mesh is 2×2 shifted for structures and 2×2 shifted for energies, which are extrapolated from a Gaussian smearing of 0.2 eV. Each energy had a search for lower electronic states. rev-vdW-DF2's also tested for a magnet, and the other methods have spin only where it found one. In a bond or a structure the slab's atoms are marked (s) and the layer's (l), and z is from the slab's highest atom under the layer alone. Atoms count as bonded within 1.22 times the sum of their covalent radii plus 0.1 Å, and hollows of different stacking aren't told apart. Wavenumbers are with the slab held still, so by the reduced mass the stretch of a bond to one of its atoms is too low, by up to about half where that atom is much the lighter. The layer is held still too, so the stretch of a heavy atom's bond to one of its light atoms can be several times too low. The layer's copies are spectators, and whatever the equation names is added to them. Every structure has that same count, which stay whole on the slab but are arranged anew, and its energy is taken against the layer alone, as its own search arranged it, which needn't be the lowest way. What is added can squeeze the spectators into the rest of a small cell, which can cost more than on a wide face at this coverage. Only a metal atom that is added, bare or in a complex, may bond to spectators, and not if one of its ligands is their like. Any other bond to one counts as another species, and so as another step. Whether such a layer would form, or last at a process's temperature, isn't tested here.", "the_layer_alone_in_rev-vdW-DF2": {"copies_by_their_bonds": {"N to 1 Si": 6}}, "known_errors": ["Against 9 binding energies of H, O and small molecules on Ru, Rh and Ir, derived from measurements, the mean absolute error was 0.33 eV (29% of the mean size) in rev-vdW-DF2, 0.49 (43%) in r²SCAN+rVV10, 0.33 (29%) in optB88-vdW and 0.29 (25%) in RPBE. In rev-vdW-DF2, all of them were too strong. RPBE's error is mostly that of NH₃ and two alkanes, which it binds too weakly or not at all. In rev-vdW-DF2, 7 differences between them of over 0.2 eV (0.61 on average) were 25% off, and 100% had the right sign. So rev-vdW-DF2 missed our pass mark (0.2 eV and 25%, with differences under 50% off and 85% right in sign). Trends between faces are barely tested. No measured case had a halogen, a precursor or a large ligand, or was on Mo or a compound.", "In all 26 whole reactions that were checked against tabulated enthalpies (of metal halides, carbonyls and RuO₄), all four methods put the way from the gaseous precursor to the film too far uphill, by a mean 1.6 to 1.9 eV a molecule (47% to 57% of the mean size). Their spread doesn't show this error, and how it's shared among the steps is unknown.", "That check is of clean faces. Among spectators only two values were checked, water's binding among O on Ru and CO's barrier to burning among O on Rh (with 0.44 of a layer, against the measured 0.5), and the mean absolute error was 0.18 eV (20% of the mean size) in rev-vdW-DF2, 0.33 (37%) in r²SCAN+rVV10, 0.18 (21%) in optB88-vdW and 0.27 (30%) in RPBE. These are too few for a pass.", "A lower arrangement may exist. A fragment that is no step's reactant has seldom had such a start.", "Of 161 random states and tops on covered faces, a search twice as long from another seed found one lower by over 0.1 eV for 29 (18%), by 1.12 eV at most, and only a higher one for 25. It found one for 1 of the 2 that had none.", "In 14 random cases with no spin in the narrower cells, VASP's r²SCAN+rVV10 gave the saddles' heights over their two ends within 0.008 eV of this program's on average (1.0% of their mean size), and 0.04 eV at worst."], "search": "The learned potential PET-MAD relaxed 56 starts, and then 32 changes to the lowest. The starts brought the free molecule down onto the layer or into a hole in it, or took its poses from the clean face, so a lower form may lie behind a barrier. Some were set aside, as it broke up (6 starts). Another learned potential relaxed the lowest again. DFT relaxed 5 of the proposed structures. The given state is from one that was taken from the path of a step.", "reaction": "IrCl(CO)3(g) → IrCl(CO)3*", "its_energy_eV": {"covered": {"rev-vdW-DF2": -2.3, "r²SCAN+rVV10": -2.88, "optB88-vdW": -2.26, "RPBE": 0.44, "range": "3.32 eV, 169% of their mean size (0.62 eV without RPBE)", "signs": "differ, but only by RPBE's"}, "clean": {"rev-vdW-DF2": -2.97, "r²SCAN+rVV10": -3.44, "optB88-vdW": -2.88, "RPBE": -1.57}}, "rise_from_the_clean_face_eV": {"rev-vdW-DF2": 0.67, "r²SCAN+rVV10": 0.56, "optB88-vdW": 0.62, "RPBE": 2.02, "range": "1.46 eV, 151% of their mean size (0.11 eV without RPBE)", "signs": "agree"}, "in_rev-vdW-DF2": {"bonded": "Ir to 2 Ir; C to 1 Ir; C to 1 Ir and 1 Si; O to 1 Si; Cl to 1 Si", "bonded_on_the_clean_face": "Ir to 2 Ir and 1 Si; C to 1 Ir; Cl to 1 Si", "bonds_to_the_slab_Å": {"Ir1–Ir(s)": [2.89, 2.99], "C2–Ir(s)": [1.96], "C4–Ir(s)": [1.98], "C4–Si(s)": [2.31], "O5–Si(s)": [1.82], "Cl8–Si(s)": [2.19]}, "own_bonds_Å": {"Ir1–C2": 2.32, "C2–O3": 1.18, "Ir1–C4": 1.87, "C4–O5": 1.3, "Ir1–C6": 1.83, "C6–O7": 1.16, "Ir1–Cl8": 2.63}, "bader_charge_e": -1.51, "bader_charges_e": {"Ir1": 0.48, "C2": 0.81, "O3": -1.12, "C4": 0.45, "O5": -1.29, "C6": 0.93, "O7": -1.11, "Cl8": -0.66}, "work_function_eV": {"the_layer_alone": 3.96, "with_it": 4.4}, "to_the_nearest_spectators_Å": ["C2–H(l) 2.39", "O3–H(l) 2.49", "O5–H(l) 2.56"], "structure_Å": "Ir1 0.00 0.00 1.48; C2 1.75 1.50 1.25; O3 1.84 2.18 2.22; C4 0.58 -1.69 0.93; O5 0.55 -2.89 1.43; C6 -0.05 -0.31 3.28; O7 -0.11 -0.57 4.42; Cl8 -1.44 2.13 2.02; Ir(s) 0.95 -1.39 -0.99; Ir(s) -1.66 -0.30 -0.87; Ir(s) 2.47 1.15 -0.54; Si(s) 0.72 -3.72 -0.18; Si(s) -1.50 2.03 -0.16; H(l) 2.94 0.13 2.81; H(l) 3.50 3.85 3.02; H(l) -0.83 -4.98 1.95"}, "notes": ["IrCl(CO)3* is bound differently on the clean face (Ir to 2 Ir and 1 Si; C to 1 Ir; Cl to 1 Si), so the two faces' values are of unlike states."], "doubts": ["Some of these results are doubtful; see the notes after them."], "notes_on_the_results": {"doubts": ["On PET-MAD 6 of 56 starts of IrCl(CO)3* broke up, so it may split where it reaches the slab, as most of those starts put it in a ready hole in the layer. Its state is only the lowest that stayed whole.", "In rev-vdW-DF2 3 of 5 starts of IrCl(CO)3* on the clean face didn't stay as they were. The lowest of those became IrCl(CO)2* + CO*, 0.33 eV below the given state, which may be short-lived.", "On PET-MAD 38 of 112 starts of IrCl(CO)3* on the clean face broke up, so it may split as it lands. Its state is only the lowest that stayed whole."]}, "run_times": ["a search for a fragment's layers with the learned potential PET-MAD (177 atoms): 5,671 s on 16 vCPUs (AMD EPYC).", "anneals by molecular dynamics, and relaxations with a learned potential, and not DFT (150 atoms): 94 s on one shared H100.", "relaxations with a learned potential, and not DFT, 2 runs (150 to 158 atoms): 2 to 4 s each on one shared H100.", "rev-vdW-DF2 relaxation of a slab in our DFT code, 10 runs (150 to 158 atoms): 131 to 1,294 s each on 16 vCPUs (AMD EPYC, Intel Xeon).", "rev-vdW-DF2 single point on a slab in our DFT code, with a search for lower electronic states, 5 runs (150 to 158 atoms): 39 to 555 s each on 16 vCPUs (AMD EPYC, Intel Xeon).", "a search for a fragment's poses with the learned potential PET-MAD (104 atoms): 1,069 s on 16 vCPUs (AMD EPYC).", "a search for a fragment's poses among spectators with the learned potential PET-MAD (158 atoms): 2,347 s on 16 vCPUs (Intel Xeon).", "r²SCAN+rVV10 single point on a slab in our DFT code, with a search for lower electronic states, 3 runs (150 to 158 atoms): 321 to 665 s each on 16 vCPUs (Intel Xeon).", "optB88-vdW single point on a slab in our DFT code, with a search for lower electronic states, 3 runs (150 to 158 atoms): 81 to 93 s each on 16 vCPUs (Intel Xeon).", "RPBE single point on a slab in our DFT code, with a search for lower electronic states, 3 runs (150 to 158 atoms): 36 to 65 s each on 16 vCPUs (AMD EPYC, Intel Xeon).", "rev-vdW-DF2 force constants of an adsorbate by finite differences in our DFT code, 2 runs (158 atoms): 873 to 899 s each on 16 vCPUs (Intel Xeon).", "rev-vdW-DF2 relaxation with a molecule's height held in our DFT code, with the learned potential PET-MAD choosing the steps, 2 runs (158 atoms): 283 to 990 s each on 16 vCPUs (AMD EPYC, Intel Xeon)."]}